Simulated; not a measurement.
{"formula": "Mg2Sb", "space_group": "I4/mmm", "property": "band gap", "method": {"name": "HSE06, without phonons or spin–orbit coupling, but for the values that name the coupling", "program": "dft", "known_error": "In our tests HSE06 closed several narrow gaps, of up to 0.3 eV, and an optical one of 0.75 eV. A zero can also be false where the real crystal has a lower symmetry."}, "values": {"band_gap_eV": 0.0, "band_gap_with_spin_orbit_eV": 0.0}, "structure": {"cell": {"a": 4.356, "c": 14.787}, "sites": [["Mg", "4c", 0, 0.5, 0], ["Mg", "4e", 0, 0, 0.163], ["Sb", "4e", 0, 0, 0.3591]], "relaxed_in": "r²SCAN", "starting_structure": "a guess, made by putting other elements into another crystal's structure, and relaxing or resizing it with learned potentials"}, "ground_state": {"method": "r²SCAN", "program": "dft", "energy_above_hull_meV_per_atom": 75, "band_gap_eV": 0.0, "band_gap_with_spin_orbit_eV": 0.0, "magnetic_order": "none"}, "notes_on_the_results": {"notes": ["When HSE06 is made self-consistent with spin–orbit coupling, there is still no gap."]}, "run_times": {"this_property": ["HSE06 single point with band energies (6 atoms, 147 k-points, bands at 4 k-points): 17 s on 16 vCPUs (AMD EPYC).", "r²SCAN+SOC single point with band energies (6 atoms, 243 k-points, with a search for the band edges over many further k-points): 6 s on 16 vCPUs (AMD EPYC).", "HSE06+SOC single point with band energies (6 atoms, 147 k-points, bands at 3 k-points): 99 s on 16 vCPUs (AMD EPYC).", "Together these used 33 vCPU-minutes."]}}